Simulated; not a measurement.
{"formula": "Ca3Al2Si3O12", "space_group": "Ia-3d", "property": "the electronic and static permittivities, Born charges and optical vibrations at Γ", "method": {"name": "the dielectric response, starting from the crystal as relaxed in r²SCAN0", "program": "our DFT code", "run_in": "r²SCAN0", "as_run": ["Our DFT code calculated the response to a field and the vibrations at Γ by perturbation theory in r²SCAN0, for the relaxed crystal. The force constants come from a coarser k-mesh than usual, and are corrected by the change that r²SCAN shows between the two."], "by_quantity": ["birefringence: r²SCAN0, of the electrons alone, at long wavelengths; in size", "refractive index: r²SCAN0, of the electrons alone, at long wavelengths"], "in_general": "Perturbation theory gives the electronic permittivity and, except in most magnets, the Born charges. Where it can't take the ground state's functional, another stands in. Harmonic vibrations give the ions' part. Against measurements, r²SCAN's electronic permittivity was typically 5% off (HSE06's 2%), at worst 31% high or 66% low, and the top frequency 3%. Across 120 crystals, r²SCAN's static permittivity was typically 4% off below 20, and 21% above. Our DFT code gives the electrons' response and force constants. A repeat uses VASP. Our own scripts take slopes where runs give only forces or Berry phases, impose symmetry and sum rules, find the modes, and apply Gonze and Lee's formulas."}, "notes": ["Our DFT code calculated the response to a field and the vibrations at Γ by perturbation theory in r²SCAN0, for the relaxed crystal. The force constants come from a coarser k-mesh than usual, and are corrected by the change that r²SCAN shows between the two."], "structure": {"cell": {"a": 11.786}, "sites": [["Ca", "24c", 0.125, 0, 0.25], ["Al", "16a", 0, 0, 0], ["Si", "24d", 0.375, 0, 0.25], ["O", "96h", 0.0384, 0.0449, 0.6512]], "relaxed_in": "r²SCAN0", "starting_structure": "a measured one from the Crystallography Open Database"}, "values": {"electronic_permittivity": 2.88, "static_permittivity": 8.2, "refractive_index": 1.698, "birefringence": 0, "lowest_optical_vibration_at_Γ_in_cm⁻¹": 158, "highest_vibration_at_Γ_without_the_longitudinal_shift_in_cm⁻¹": 1040, "highest_vibration_at_Γ_with_the_longitudinal_shift_in_cm⁻¹": 1040}, "notes_on_the_results": {"notes": ["Electronic permittivity ε∞, with the ions held: 2.88. Well below the gap and above the vibrations, the mean gives a refractive index of 1.698.", "Born charges in e, as means over directions: Ca +2.36 (principal values +2.08, +2.40 and +2.61), Al +3.18, Si +3.19, O −1.92 (principal values −2.46, −1.69 and −1.60).", "Static permittivity, with the ions free and the cell held: 8.20. Of the 5.32 that the ions add to the mean, 1.85 comes from the vibration at 450 cm⁻¹ (kinetic energy 47% Al, 33% O and 18% Ca), 1.10 from that at 402 cm⁻¹ (49% O and 40% Al) and 0.51 from that at 188 cm⁻¹ (41% O, 28% Ca, 16% Si and 15% Al). The lowest vibration that adds 0.1 or more is at 158 cm⁻¹ (73% Ca, 15% O and 11% Al), and adds 0.19. The polar vibrations' mean frequency, weighted by what each adds and taken over inverse squares, is 319 cm⁻¹.", "Optical vibrations at Γ, without the longitudinal shift, run from 158 to 1040 cm⁻¹, and number 237. The lowest one's kinetic energy is 73% Ca, 15% O and 11% Al, and the highest one's 60% O and 40% Si. With the field that a long polar wave brings, the polar vibrations reach 1033 cm⁻¹ at most, so the highest frequency is still the 1040 of one that isn't polar."]}, "run_times": {"this_calculation": ["Our DFT code, r²SCAN0 DFPT Γ-point phonons with their ground state (80 atoms, 2×2×2 k-mesh): 2.4 h on 32 vCPUs (AMD EPYC).", "Our DFT code, r²SCAN DFPT Γ-point phonons with their ground state, 2 runs (80 atoms): 47 s (2×2×2 k-mesh) and 2.2 min (3×3×3 k-mesh) on 16 vCPUs (AMD EPYC).", "Our DFT code, r²SCAN0 single point (80 atoms, 2×2×2 k-mesh): 37 s on 16 vCPUs (AMD EPYC).", "Our DFT code, r²SCAN0 DFPT permittivity and Born charges with their ground state (80 atoms, 2×2×2 k-mesh): 4.8 min on 32 vCPUs (AMD EPYC).", "Together these used 80 vCPU-hours."]}}